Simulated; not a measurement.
{"formula": "Y2B3C2", "space_group": "Cmmm", "property": "vacancy", "of": {"defect": "B vacancy", "site": ["B", "4j", 0, 0.2829, 0.5], "charge": 0}, "method": {"name": "r²SCAN supercell, relaxed in a fixed cell", "program": "dft", "known_error": "In 25 pure metals the vacancy's energy was 0.3 eV from the measured one on average and up to 1.1 eV off; no alloy or metallic compound was checked, and of magnetic compounds only two oxides, whose O vacancies were 0.3 and 0.9 eV too high."}, "notes": ["It is in a supercell of 63 atoms that repeats every 9.3 Å.", "Its cell was run without spin, so no moment was looked for.", "In the compound the chemical potential of B is at most its element's, and wherever it is lower, the vacancy costs less by as much.", "An element's sites are numbered in the order in which the structure lists them."], "structure": {"cell": {"a": 3.395, "b": 13.7, "c": 3.643}, "sites": [["Y", "4i", 0, 0.1361, 0], ["B", "2c", 0.5, 0, 0.5], ["B", "4j", 0, 0.2829, 0.5], ["C", "4j", 0, 0.3953, 0.5]], "relaxed_in": "r²SCAN", "starting_structure": "a measured one from the Crystallography Open Database"}, "values": {"formation_energy_with_its_atom_put_in_its_element_eV": 2.46, "the_same_with_no_atom_moved_eV": 3.48, "element_as": "α-rhombohedral B (space group R-3m)", "change_of_net_moment_muB": null}, "ground_state": {"method": "r²SCAN", "program": "dft", "energy_above_hull_meV_per_atom": 3, "magnetic_order": "none"}, "notes_on_the_results": {"notes": ["Of the sites that DFT relaxed, the cheapest is B2.", "Relaxing moves the nearest atom, C, by 0.11 Å outwards.", "A learned potential (PET-OMat) gave DFT its first guess, and found no other low minimum by pushing the atoms around this vacancy. From the undistorted crystal, DFT reached the same energy. A further site was relaxed only with that potential, which puts B1 higher, though it can misrank them."]}, "run_times": {"this_property": ["The learned potential PET-OMat, relaxations of a supercell with a vacancy (62 atoms, 2 defect positions): 65 s on 16 vCPUs (AMD EPYC).", "r²SCAN relaxation in a fixed cell, 3 runs (3×3×3 k-mesh): from 25 s (63 atoms, 5 steps) to 34 s (62 atoms, 7 steps) on 16 vCPUs (AMD EPYC), summing to 89 s.", "r²SCAN single point, 3 runs: from 19 s (7 atoms, 1,800 k-points) to 1.8 min (62 atoms, 200 k-points) on 16 vCPUs (AMD EPYC), summing to 2.5 min.", "r²SCAN single point (7 atoms, 243 k-points): 13 s on 4 vCPUs (AMD EPYC).", "Together these used 81 vCPU-minutes.", "Its runs, timed or not, include those on the perfect crystal, but not any shared ones behind its element's energy."]}}